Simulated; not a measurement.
{"formula": "Ce2PuO6", "space_group": "P-3m1", "property": "effective masses", "method": {"name": "r²SCAN without spin–orbit coupling or phonons, as the bare bands' conductivity masses, averaged over each edge's carriers at 300 K", "program": "The DFT code and BoltzTraP2 26.3.1"}, "notes": ["A carrier's mass is the harmonic mean over directions.", "The distance to the next band is the least at one k-point, among the states within 0.1 eV of the edge.", "The masses are averaged over magnetic domains.", "A density-of-states mass is that of one band with both spins which would hold as many carriers.", "The moments are held in their order, which a real crystal may have lost at 300 K. Another order, even of nearly the same energy, can halve or double a heavy mass.", "In reality an actinide's 5f bands are much changed by spin–orbit coupling and by correlation, which are left out, so the figures for any edge that is made of them are only a rough guide.", "The remaining notes are on the crystal's structure and ground state.", "A partly filled 5f shell has several states in r²SCAN, and a calculation can end in one that is up to 0.1 eV per atom above the lowest, with another gap and another ranking of the magnetic orders.", "r²SCAN puts the filled 5f levels of plutonium too high and the empty ones too low, so the real gap may be much wider than r²SCAN's, as it was by 1.5 to 2 eV in our tests of three dioxides.", "With spin–orbit coupling a gap in r²SCAN is usually too narrow, so it needn't be nearer the real one than the gap without.", "r²SCAN can choose the wrong magnetic order, or give one to a crystal that really has none."], "caution": "Some of these results are doubtful; see the notes after them.", "values": {"electron_mass_mₑ": 8.0, "electron_masses_by_direction_mₑ": {"in the ab plane": 6.3, "along c": 17}, "electron_density_of_states_mass_mₑ": 9.1, "effective_density_of_conduction_states_at_300_K_per_cm3": 6.9e+20, "conduction_bottom_at": "L", "distance_to_the_next_conduction_band_of_its_spin_eV": 0.02, "distance_to_the_conduction_bottom_of_the_other_spin_eV": 0.07, "hole_mass_mₑ": 9.0, "hole_masses_by_direction_mₑ": {"in the ab plane": 12, "along c": 6.3}, "hole_density_of_states_mass_mₑ": 5.1, "effective_density_of_valence_states_at_300_K_per_cm3": 2.9e+20, "valence_top_at": "Γ", "distance_to_the_next_valence_band_of_its_spin_eV": 0.05, "distance_to_the_valence_top_of_the_other_spin_eV": 1.36}, "structure": {"cell": {"a": 3.813, "c": 9.507}, "sites": [["Ce", "2d", "1/3", "2/3", 0.3323], ["Pu", "1a", 0, 0, 0], ["O", "2c", 0, 0, 0.2466], ["O", "2d", "1/3", "2/3", 0.08], ["O", "2d", "1/3", "2/3", 0.5841]], "relaxed_in": "r²SCAN", "starting_structure": "a calculated one, made by putting other elements into a structure from the Materials Project or the Crystallography Open Database and relaxing it with the learned potential PET-OMat"}, "ground_state": {"method": "r²SCAN", "program": "dft", "energy_above_hull_meV_per_atom": 3, "magnetic_order": "ferromagnetic", "kind_of_order_is_decided_in_this_method": false}, "notes_on_the_results": {"notes": ["The gap of these bands, 0.89 eV, is well under HSE06's, 2.47, so their edges may be other states than the real ones, or have other shapes.", "The conduction band may be cerium's 4f, which r²SCAN misplaces.", "The remaining notes are on the crystal's structure and ground state.", "The ground state's moments on plutonium are the spins alone, without the orbital moments that spin–orbit coupling brings. The real moments on plutonium, and their order, may be quite different, or they may vanish.", "The magnetic order is undecided, since the lowest states are too close to rank with confidence.", "The gap depends on the order: in r²SCAN and on the same k-points, another state, with opposed spins and no net moment, has a gap that is 0.06 eV wider. Its orbitals stay ordered only under a strain of 1.5%, more than they cause, so that was kept, and its energy is a little above its minimum.", "A distortion to a lower symmetry strains the crystal by up to 1.1%, which is averaged out in the structure that is given."], "on_the_method": {"known_error": "We have no test on magnets or on bands as narrow as its electrons' and holes', whose masses depend strongly on the functional, and whose real carriers often hop as small polarons."}}, "run_times": {"this_property": ["r²SCAN single point with band energies, 5 runs (9 atoms, 320 k-points, spin-polarised): from 62 s (bands at 91 k-points) to 97 s (bands at 320 k-points) on 16 vCPUs (Intel Xeon), summing to 6.2 min.", "BoltzTraP2, band interpolation and Boltzmann transport (9 atoms, 23 bands, 467 irreducible k-points): 17 s on 4 vCPUs (AMD EPYC).", "Together these used 1.7 vCPU-hours."]}}